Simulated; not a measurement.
{"formula": "TmFeO3", "space_group": "Pnma", "property": "relaxed structure and ground state", "method": {"name": "PBEsol", "program": "our DFT code", "in_general": "The crystal is relaxed with density functional theory in our DFT code, a plane-wave PAW code, using PBEsol, a GGA functional, with spin. DFT starts from a learned potential's guess (PET-MAD or PET-OMat) where that lies near the starting structure, and from the starting structure too where the guess goes far. A few collinear magnetic orders are tried wherever a moment survives, and the relaxation keeps the starting symmetry unless such an order lowers it. All this is at 0 K, for perfectly ordered crystals, without zero-point energy, spin–orbit coupling, a Hubbard U or long-range dispersion forces.", "caveats": ["Holding 4f in the core can leave false steps in formation energy against La and Lu, which keep it in the valence. We haven't measured them in PBEsol. A frozen 4f shell overstates the lanthanides' contraction. In our r²SCAN tests against measured cells, insulators' volumes were typically 2% too large with Pr or Nd and 1 to 2% too small with Dy to Tm, against 0.5% too large with Y, La or Lu.", "Our PAW files hold the 4f electrons of Tm in the core, as those of a trivalent ion, so its 4f moments and levels are left out unless a method treats that shell by name."]}, "notes": ["Tm is calculated as trivalent, with its 4f electrons held in the core, so their moment and levels are left out. Its PAW file is pslibrary's, regenerated by Quantum ESPRESSO 7.5's atomic code with an added f projector that was set by agreement with VASP.", "Holding 4f in the core can leave false steps in formation energy against La and Lu, which keep it in the valence. We haven't measured them in PBEsol. A frozen 4f shell overstates the lanthanides' contraction. In our r²SCAN tests against measured cells, insulators' volumes were typically 2% too large with Pr or Nd and 1 to 2% too small with Dy to Tm, against 0.5% too large with Y, La or Lu."], "values": {"volume_Å3_per_atom": 10.65, "density_g_per_cm3": 8.51, "formation_energy_eV_per_atom": -2.528, "band_gap_eV": 0.32, "least_direct_gap_eV": 0.32, "magnetic_order_without_4f_moments": "antiferromagnetic", "net_spin_moment_without_4f_moments_μB_per_formula_unit": 0.0, "largest_atomic_spin_moment_without_4f_moments_μB": 3.41}, "structure": {"cell": {"a": 5.562, "b": 7.458, "c": 5.135}, "sites": [["Tm", "4c", 0.0777, 0.25, 0.4762], ["Fe", "4a", 0, 0, 0], ["O", "4c", 0.4556, 0.25, 0.6215], ["O", "8d", 0.1913, 0.5611, 0.6887]], "relaxed_in": "PBEsol", "starting_structure": "a measured one from the Crystallography Open Database", "before_relaxation": {"space_group": "Pnma", "cell": {"a": 5.576, "b": 7.584, "c": 5.251}, "sites": [["Tm", "4c", 0.0691, 0.25, 0.481], ["Fe", "4a", 0, 0, 0], ["O", "4c", 0.4559, 0.25, 0.6148], ["O", "8d", 0.1943, 0.5587, 0.6907]]}}, "measured": ["Measured at an unlisted temperature: a = 5.576 Å, b = 7.584 Å and c = 5.251 Å (Marezio et al., Acta Crystallographica B 26, 2008, 1970; COD 2107088). The relaxed volume is 4.1% smaller. In the measured cell, the relaxed fractional coordinates put every atom within 0.06 Å of its measured place."], "notes_on_the_results": {"notes": ["Relaxed TmFeO₃: space group Pnma, 20 atoms in the primitive cell, 10.65 Å³ per atom, 8.51 g/cm³", "Neighbours: Tm has 8 O at 2.17 to 2.64 Å [1 more O at 3.14 Å]. Fe has 6 O (2 at 1.97, 2 at 1.98 and 2 at 2.02 Å) [FeO₆ octahedron]. O1 has 2 Fe at 1.98 Å and 2 Tm at 2.17 and 2.23 Å. O2 has 2 Fe at 1.97 and 2.02 Å and 3 Tm (1 at 2.22, 1 at 2.41 and 1 at 2.64 Å). The shortest Tm–Fe distance is 3.00 Å, Tm–Tm 3.62 Å and Fe–Fe 3.73 Å.", "Formation energy: −2.528 eV per atom, from hcp Tm (space group P6_3/mmc), hcp Fe (space group P6_3/mmc, antiferromagnetic in PBEsol, unlike the real metal; PBEsol puts this form 37 meV per atom lower than bcc Fe) and O₂ molecules.", "Magnetism: antiferromagnetic, with no net moment. Spins are opposed in all of the Fe–Fe pairs at 3.73 Å and in all at 3.79 Å. The spins form alternating (110) layers, 2.2 Å apart. The pairs that O bridges at over 140° are Fe–O–Fe at 3.73 Å (140°) and 3.79 Å (142°), all opposed. The moments within atomic spheres, whose radii are about 0.4 of each atom's shortest bond and so grow with it, are Fe ±3.41 μB. Tm's 4f moment is left out, since its 4f electrons are held in the core.", "This is the lowest state found from 30 collinear starts. On one structure close to the final one, rougher runs with fewer k-points give the states these energies in meV per Fe, by the share of Fe–Fe pairs that are opposed: this order (all at 3.73 Å and all at 3.79 Å), −164; none at 3.73 Å and all at 3.79 Å, −82; all at 3.73 Å and half at 3.79 Å, −73; all at 3.73 Å and none at 3.79 Å, −33; parallel (2.7 μB on Fe), 0. With each relaxed and with the full k-points, this state lies 15.4 meV per Fe below parallel spins. The list leaves out further states, from −25 up. In the list, the states at −82, −73, −33 and 0 are metals.", "Band gap (PBEsol): 0.32 eV, direct, at the zone-boundary point k = (0, 0.5, 0.5). Here k is in the reciprocal axes of the conventional cell."]}, "run_times": {"this_calculation": ["Our DFT code, PBEsol single point, 20 runs (20 atoms): from 10 s (96 k-points, light settings) to 5.9 min (96 k-points, spin-polarised, light settings) on 4 vCPUs, summing to 19 min.", "Our DFT code, PBEsol single point, 19 runs (spin-polarised): from 10 s (40 atoms, 48 k-points, light settings) to 12 min (80 atoms, 24 k-points, light settings) on 16 vCPUs, summing to 24 min.", "Our DFT code, PBEsol relaxation, 8 runs (spin-polarised): from 42 s (20 atoms, 90 k-points, 9 steps) to 11 min (80 atoms, 48 k-points, 6 steps) on 16 vCPUs, summing to 27 min.", "Our DFT code, PBEsol single point with band energies, 2 runs (20 atoms, 200 k-points, spin-polarised): 32 s (bands at 208 k-points) and 57 s (bands at 45 k-points) on 16 vCPUs.", "Together these used 15 vCPU-hours."]}}